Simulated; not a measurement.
{"material": "Ag(111) on PtSi(011) (MnP structure)", "family": "metal films on silicides and a germanide", "design": {"metal": "Ag(111)", "substrate": "PtSi(011)"}, "interface": "Ag(111) on PtSi(011) (MnP structure)", "metal_structure": "fcc", "model": "A clean film on a clean face, at 0 K. It is strained to a common cell with at least six of its atoms to a layer, and never to a smaller one or a multiple of that, even where the two lattices match, so it usually meets the face at many different sites. The work of adhesion is the work to part them, or twice the metal's surface energy if that is less. The contact angle follows from it by the Young–Dupré equation.", "method": "r²SCAN+rVV10 with PAW at 450 eV, in the DFT code. The learned potential PET-MAD searched for the face's reconstruction and the film's placing, and DFT relaxed the lowest that it found, with the ceramic's lower half held and the film's outer layers rigid. There is no dipole correction. Each material's crystal and surface energy, and an insulator's band edges, were calculated once beforehand, and aren't among this design's timed runs.", "check_against_measurements": {"summary": "No measurement of wetting was found for these crystals, so the values are unchecked. On insulating oxides and halides, the same method's changes were 0.73 J/m² off, against 0.84 for predicting none.", "properties": {}}, "work_of_adhesion_J_per_m2": 2.12, "work_to_part_J_per_m2": 2.12, "work_to_part_before_sides_relax_J_per_m2": 2.24, "work_to_part_by_PET_MAD_J_per_m2": 1.6, "given_back_as_sides_relax_J_per_m2": {"film": 0.09, "ceramic": 0.04}, "contact_angle_degrees": 45, "metal_surface_energy_J_per_m2": 1.24, "ceramic_surface_energy_mean_of_both_faces_J_per_m2": 1.5, "first_layer_above_highest_ceramic_atom_angstrom": 1.92, "first_layer_to_nearest_ceramic_atom": {"Ag–Si": {"least_angstrom": 2.39, "mean_angstrom": 2.68, "film_atoms": 16, "film_atoms_near_the_least": 13, "near_means_within_angstrom": 0.35}, "Ag–Pt": {"least_angstrom": 2.93, "mean_angstrom": 3.15, "film_atoms": 16, "film_atoms_near_the_least": 13, "near_means_within_angstrom": 0.35}}, "in_the_top_angstrom_of_a_cell_of_the_bare_face": "2 Si and 2 Pt", "area_angstrom2": 116.6, "film_principal_strains": [0.0428, -0.028], "angle_as_laid_between_film_shortest_in_plane_bond_and_face_shortest_repeat_degrees": 0.0, "k_mesh": [5, 2, 1], "crystals": ["PtSi is indexed in Pnma, with a = 5.602 Å, b = 3.598 Å, c = 5.934 Å, as DFT relaxed it. It started from the Crystallography Open Database's entry 2106969, which PET-MAD relaxed first."], "structure_relaxed_by_PET_MAD": {"cell_angstrom": [[5.602, 0.0, 0.0], [0.0, 20.82, 0.0], [0.0, 0.0, 28.052]], "elements": ["Si", "Si", "Si", "Si", "Si", "Si", "Pt", "Pt", "Pt", "Pt", "Pt", "Pt", "Pt", "Pt", "Pt", "Pt", "Pt", "Pt", "Si", "Si", "Si", "Si", "Si", "Si", "Si", "Si", "Si", "Si", "Si", "Si", "Pt", "Pt", "Pt", "Pt", "Pt", "Pt", "Pt", "Pt", "Pt", "Pt", "Pt", "Pt", "Si", "Si", "Si", "Si", "Si", "Si", "Si", "Si", "Si", "Si", "Si", "Si", "Pt", "Pt", "Pt", "Pt", "Pt", "Pt", "Pt", "Pt", "Pt", "Pt", "Pt", "Pt", "Si", "Si", "Si", "Si", "Si", "Si", "Ag", "Ag", "Ag", "Ag", "Ag", "Ag", "Ag", "Ag", "Ag", "Ag", "Ag", "Ag", "Ag", "Ag", "Ag", "Ag", "Ag", "Ag", "Ag", "Ag", "Ag", "Ag", "Ag", "Ag", "Ag", "Ag", "Ag", "Ag", "Ag", "Ag", "Ag", "Ag", "Ag", "Ag", "Ag", "Ag", "Ag", "Ag", "Ag", "Ag", "Ag", "Ag", "Ag", "Ag", "Ag", "Ag", "Ag", "Ag", "Ag", "Ag", "Ag", "Ag", "Ag", "Ag", "Ag", "Ag", "Ag", "Ag", "Ag", "Ag", "Ag", "Ag", "Ag", "Ag"], "positions_angstrom": [[1.821, 2.981, 5.501], [1.821, 9.921, 5.501], [1.821, 16.861, 5.501], [0.982, 6.449, 5.5], [0.982, 13.389, 5.5], [0.982, 20.329, 5.5], [2.788, 5.042, 6.463], [2.788, 11.982, 6.463], [2.788, 18.921, 6.463], [0.016, 1.569, 6.464], [0.016, 8.509, 6.464], [0.016, 15.449, 6.464], [0.04, 4.416, 6.581], [0.04, 11.356, 6.581], [0.04, 18.296, 6.581], [2.764, 0.948, 6.579], [2.764, 7.888, 6.579], [2.764, 14.827, 6.579], [3.812, 2.991, 7.358], [3.812, 9.931, 7.358], [3.812, 16.871, 7.358], [4.593, 6.46, 7.358], [4.593, 13.4, 7.358], [4.593, 20.34, 7.358], [1.74, 4.65, 8.529], [1.74, 11.59, 8.529], [1.74, 18.53, 8.529], [1.061, 1.18, 8.53], [1.061, 8.12, 8.53], [1.061, 15.06, 8.53], [2.769, 6.689, 9.333], [2.769, 13.629, 9.333], [2.769, 20.568, 9.333], [0.032, 3.218, 9.333], [0.032, 10.158, 9.333], [0.032, 17.098, 9.333], [5.571, 6.129, 9.633], [5.57, 13.062, 9.615], [5.567, 20.005, 9.607], [2.831, 2.652, 9.616], [2.836, 9.597, 9.604], [2.832, 16.539, 9.631], [3.838, 4.698, 10.466], [3.837, 11.636, 10.488], [3.826, 18.582, 10.51], [4.556, 1.224, 10.484], [4.574, 8.173, 10.511], [4.562, 15.106, 10.471], [1.734, 6.401, 11.608], [1.842, 13.342, 11.645], [1.793, 20.278, 11.643], [0.94, 2.935, 11.65], [0.99, 9.867, 11.643], [1.045, 16.809, 11.614], [2.782, 1.528, 12.438], [2.822, 8.466, 12.346], [2.864, 15.403, 12.48], [5.521, 4.996, 12.501], [5.593, 11.936, 12.42], [5.563, 18.874, 12.362], [5.561, 0.884, 12.636], [5.589, 7.832, 12.695], [5.641, 14.763, 12.57], [2.746, 4.357, 12.555], [2.816, 11.3, 12.645], [2.796, 18.238, 12.688], [3.66, 6.449, 13.403], [3.823, 13.379, 13.5], [3.741, 20.331, 13.496], [4.556, 2.964, 13.492], [4.639, 9.929, 13.499], [4.716, 16.853, 13.411], [5.384, 14.277, 15.457], [4.03, 32.471, 15.503], [5.48, 19.476, 15.343], [3.904, 16.858, 15.683], [8.143, 14.292, 15.476], [6.835, 32.467, 15.196], [5.747, 24.691, 15.504], [4.248, 22.064, 15.499], [8.239, 19.416, 15.548], [6.735, 16.884, 15.176], [5.65, 29.803, 15.564], [4.37, 27.252, 15.7], [8.509, 24.682, 15.44], [7.049, 22.065, 15.202], [8.408, 29.881, 15.309], [7.151, 27.272, 15.129], [6.851, 15.294, 17.773], [5.518, 33.443, 17.79], [6.852, 20.486, 17.777], [5.462, 17.878, 17.801], [4.058, 15.2, 17.902], [8.288, 33.461, 17.819], [6.974, 25.709, 17.781], [5.527, 23.051, 17.835], [4.064, 20.442, 17.838], [8.219, 17.851, 17.898], [6.979, 30.895, 17.784], [5.599, 28.261, 17.918], [4.155, 25.608, 17.909], [8.297, 23.041, 17.775], [4.158, 30.842, 17.83], [8.354, 28.29, 17.771], [8.298, 16.196, 20.199], [6.897, 13.594, 20.199], [8.298, 21.402, 20.199], [6.897, 18.799, 20.199], [5.497, 16.196, 20.199], [4.096, 13.594, 20.199], [8.298, 26.606, 20.199], [6.897, 24.004, 20.199], [5.497, 21.402, 20.199], [4.096, 18.799, 20.199], [8.298, 31.812, 20.199], [6.897, 29.209, 20.199], [5.497, 26.606, 20.199], [4.096, 24.004, 20.199], [5.497, 31.812, 20.199], [4.096, 29.209, 20.199], [5.497, 14.462, 22.552], [4.096, 32.679, 22.552], [5.497, 19.666, 22.552], [4.096, 17.064, 22.552], [8.298, 14.462, 22.552], [6.897, 32.679, 22.552], [5.497, 24.872, 22.552], [4.096, 22.269, 22.552], [8.298, 19.666, 22.552], [6.897, 17.064, 22.552], [5.497, 30.076, 22.552], [4.096, 27.474, 22.552], [8.298, 24.872, 22.552], [6.897, 22.269, 22.552], [8.298, 30.076, 22.552], [6.897, 27.474, 22.552]]}, "structure_relaxed_by_DFT": {"cell_angstrom": [[5.602, 0.0, 0.0], [0.0, 20.82, 0.0], [0.0, 0.0, 28.052]], "elements": ["Si", "Si", "Si", "Si", "Si", "Si", "Pt", "Pt", "Pt", "Pt", "Pt", "Pt", "Pt", "Pt", "Pt", "Pt", "Pt", "Pt", "Si", "Si", "Si", "Si", "Si", "Si", "Si", "Si", "Si", "Si", "Si", "Si", "Pt", "Pt", "Pt", "Pt", "Pt", "Pt", "Pt", "Pt", "Pt", "Pt", "Pt", "Pt", "Si", "Si", "Si", "Si", "Si", "Si", "Si", "Si", "Si", "Si", "Si", "Si", "Pt", "Pt", "Pt", "Pt", "Pt", "Pt", "Pt", "Pt", "Pt", "Pt", "Pt", "Pt", "Si", "Si", "Si", "Si", "Si", "Si", "Ag", "Ag", "Ag", "Ag", "Ag", "Ag", "Ag", "Ag", "Ag", "Ag", "Ag", "Ag", "Ag", "Ag", "Ag", "Ag", "Ag", "Ag", "Ag", "Ag", "Ag", "Ag", "Ag", "Ag", "Ag", "Ag", "Ag", "Ag", "Ag", "Ag", "Ag", "Ag", "Ag", "Ag", "Ag", "Ag", "Ag", "Ag", "Ag", "Ag", "Ag", "Ag", "Ag", "Ag", "Ag", "Ag", "Ag", "Ag", "Ag", "Ag", "Ag", "Ag", "Ag", "Ag", "Ag", "Ag", "Ag", "Ag", "Ag", "Ag", "Ag", "Ag", "Ag", "Ag"], "positions_angstrom": [[1.821, 2.981, 5.501], [1.821, 9.921, 5.501], [1.821, 16.861, 5.501], [0.982, 6.449, 5.5], [0.982, 13.389, 5.5], [0.982, 20.329, 5.5], [2.788, 5.042, 6.463], [2.788, 11.982, 6.463], [2.788, 18.921, 6.463], [0.016, 1.569, 6.464], [0.016, 8.509, 6.464], [0.016, 15.449, 6.464], [0.04, 4.416, 6.581], [0.04, 11.356, 6.581], [0.04, 18.296, 6.581], [2.764, 0.948, 6.579], [2.764, 7.888, 6.579], [2.764, 14.827, 6.579], [3.812, 2.991, 7.358], [3.812, 9.931, 7.358], [3.812, 16.871, 7.358], [4.593, 6.46, 7.358], [4.593, 13.4, 7.358], [4.593, 20.34, 7.358], [1.74, 4.65, 8.529], [1.74, 11.59, 8.529], [1.74, 18.53, 8.529], [1.061, 1.18, 8.53], [1.061, 8.12, 8.53], [1.061, 15.06, 8.53], [2.769, 6.689, 9.333], [2.769, 13.629, 9.333], [2.769, 20.568, 9.333], [0.032, 3.218, 9.333], [0.032, 10.158, 9.333], [0.032, 17.098, 9.333], [5.567, 6.13, 9.619], [5.566, 13.065, 9.607], [5.564, 20.007, 9.598], [2.835, 2.654, 9.604], [2.839, 9.598, 9.594], [2.836, 16.54, 9.617], [3.852, 4.692, 10.462], [3.85, 11.632, 10.475], [3.844, 18.578, 10.493], [4.545, 1.221, 10.47], [4.555, 8.169, 10.493], [4.547, 15.102, 10.464], [1.749, 6.433, 11.595], [1.835, 13.366, 11.625], [1.803, 20.306, 11.629], [0.946, 2.955, 11.629], [0.98, 9.898, 11.63], [1.034, 16.84, 11.6], [2.785, 1.55, 12.437], [2.816, 8.503, 12.37], [2.852, 15.424, 12.452], [5.534, 5.016, 12.457], [5.59, 11.962, 12.429], [5.571, 18.91, 12.379], [5.575, 0.918, 12.597], [5.597, 7.857, 12.632], [5.645, 14.791, 12.54], [2.74, 4.38, 12.53], [2.8, 11.33, 12.601], [2.79, 18.262, 12.625], [3.674, 6.467, 13.385], [3.821, 13.406, 13.468], [3.765, 20.342, 13.472], [4.554, 2.993, 13.465], [4.609, 9.939, 13.476], [4.708, 16.876, 13.394], [5.388, 14.273, 15.426], [4.017, 32.483, 15.454], [5.492, 19.503, 15.335], [3.876, 16.852, 15.647], [8.137, 14.295, 15.435], [6.823, 32.478, 15.156], [5.736, 24.702, 15.468], [4.242, 22.079, 15.453], [8.244, 19.419, 15.501], [6.711, 16.884, 15.186], [5.637, 29.804, 15.521], [4.364, 27.252, 15.673], [8.488, 24.685, 15.41], [7.046, 22.08, 15.162], [8.389, 29.905, 15.311], [7.144, 27.282, 15.113], [6.853, 15.285, 17.718], [5.522, 33.454, 17.728], [6.863, 20.495, 17.715], [5.465, 17.888, 17.736], [4.058, 15.203, 17.836], [8.292, 33.464, 17.755], [6.991, 25.71, 17.716], [5.541, 23.05, 17.769], [4.079, 20.447, 17.77], [8.222, 17.855, 17.834], [6.974, 30.911, 17.716], [5.602, 28.265, 17.85], [4.176, 25.605, 17.846], [8.31, 23.047, 17.72], [4.153, 30.853, 17.765], [8.355, 28.307, 17.724], [8.31, 16.195, 20.097], [6.909, 13.593, 20.097], [8.31, 21.4, 20.097], [6.909, 18.798, 20.097], [5.509, 16.195, 20.097], [4.108, 13.593, 20.097], [8.31, 26.605, 20.097], [6.909, 24.002, 20.097], [5.509, 21.4, 20.097], [4.108, 18.798, 20.097], [8.31, 31.81, 20.097], [6.909, 29.208, 20.097], [5.509, 26.605, 20.097], [4.108, 24.002, 20.097], [5.509, 31.81, 20.097], [4.108, 29.208, 20.097], [5.509, 14.46, 22.45], [4.108, 32.677, 22.45], [5.509, 19.665, 22.45], [4.108, 17.062, 22.45], [8.31, 14.46, 22.45], [6.909, 32.677, 22.45], [5.509, 24.87, 22.45], [4.108, 22.268, 22.45], [8.31, 19.665, 22.45], [6.909, 17.062, 22.45], [5.509, 30.075, 22.45], [4.108, 27.472, 22.45], [8.31, 24.87, 22.45], [6.909, 22.268, 22.45], [8.31, 30.075, 22.45], [6.909, 27.472, 22.45]]}, "run_times": ["search of a film's placings with PET-MAD (136 atoms): 52 s on 16 vCPUs (Intel Xeon).", "r²SCAN+rVV10 relaxation of a slab, 5 runs (64 to 136 atoms): 90 to 381 s each on 16 vCPUs (AMD EPYC, Intel Xeon)."]}